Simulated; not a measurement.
{"formula": "Sr7H12Cl2", "space_group": "P-6", "property": "electronic permittivity and Born charges", "method": {"name": "HSE06 perturbation theory, with the ions held, on the structure from r²SCAN", "program": "dft", "known_error": "In our tests of HSE06 on 19 crystals without moments, the electronic permittivity was typically 2% from the measured one, and at worst 35% too low."}, "notes": ["The indices and the reflectance, at normal incidence, hold well below the gap and above the vibrations, and the polarisability is by Clausius and Mossotti's relation. A single permittivity is a mean over directions, and the single index and the reflectance follow from the mean electronic permittivity. The principal indices are listed lowest first, and the birefringence is their spread.", "Tensors have x along a and y in the plane of a and b, and a Born tensor is that of the atom at its site's listed position, with a row for each direction of the field. An element's sites are numbered in the structure's order.", "The structure's stability wasn't tested in HSE06.", "The remaining notes are on the crystal's structure and ground state.", "The gap in r²SCAN is typically 20 to 30% too narrow, by our tests."], "values": {"electronic_permittivity": 3.6, "refractive_index": 1.9, "principal_refractive_indices": [1.884, 1.903, 1.903], "birefringence": 0.019, "reflectance_below_the_gap": 0.096, "electronic_polarisability_Å3_per_formula_unit": 37.4, "electronic_permittivity_tensor": [[3.62, 0, 0], [0, 3.62, 0], [0, 0, 3.55]], "born_charges_e": [{"site": "Sr1", "mean": 1.96, "tensor": [[1.96, 0.09, 0], [-0.09, 1.96, 0], [0, 0, 1.95]]}, {"site": "Sr2", "mean": 2.09, "tensor": [[2.14, 0.02, 0], [0.08, 2.07, 0], [0, 0, 2.06]]}, {"site": "Sr3", "mean": 2.1, "tensor": [[2.07, -0.05, 0], [-0.05, 2.13, 0], [0, 0, 2.11]]}, {"site": "H1", "mean": -0.96, "tensor": [[-0.98, -0.04, 0], [-0.03, -0.97, 0], [0, 0, -0.93]]}, {"site": "H2", "mean": -0.99, "tensor": [[-1.02, -0.02, 0], [-0.04, -1.03, 0], [0, 0, -0.93]]}, {"site": "H3", "mean": -0.97, "tensor": [[-0.95, 0.01, 0], [0.01, -1.01, 0], [0, 0, -0.94]]}, {"site": "H4", "mean": -1.02, "tensor": [[-1.03, -0.02, 0], [0, -0.96, 0], [0, 0, -1.07]]}, {"site": "Cl1", "mean": -1.36, "tensor": [[-1.33, 0, 0], [0, -1.33, 0], [0, 0, -1.43]]}, {"site": "Cl2", "mean": -1.35, "tensor": [[-1.31, 0.02, 0], [-0.02, -1.31, 0], [0, 0, -1.43]]}]}, "structure": {"cell": {"a": 9.962, "c": 3.933}, "sites": [["Sr", "1a", 0, 0, 0], ["Sr", "3j", 0.4123, 0.1077, 0], ["Sr", "3k", 0.1172, 0.7174, 0.5], ["H", "3j", 0.1188, 0.2766, 0], ["H", "3j", 0.4248, 0.3652, 0], ["H", "3k", 0.0489, 0.4396, 0.5], ["H", "3k", 0.2161, 0.113, 0.5], ["Cl", "1c", "1/3", "2/3", 0], ["Cl", "1f", "2/3", "1/3", 0.5]], "relaxed_in": "r²SCAN", "starting_structure": "a calculated one from the Materials Project"}, "ground_state": {"method": "r²SCAN", "program": "dft", "energy_above_hull_meV_per_atom": 0, "magnetic_order": "none"}, "run_times": {"this_property": ["HSE06 single point (21 atoms, 16 k-points): 16 s on 16 vCPUs (AMD EPYC).", "HSE06 DFPT permittivity and Born charges with their ground state (21 atoms, 16 k-points, further k-points of its own for the field's response): 47 s on 16 vCPUs (AMD EPYC).", "Together these used 17 vCPU-minutes."]}}